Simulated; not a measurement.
{"formula": "Ba3SrNb2O9", "space_group": "P-3m1", "property": "surface energy and band edges", "of": {"face": "(0 0 0 1)", "termination": "half a plane of Sr, with BaO3 at 1.55 Å beneath it as cut"}, "method": {"name": "r²SCAN on a slab, with HSE06 for the band edges that are marked so", "program": "dft", "known_error": "In our tests on ten faces, ionisation energies were on average 0.4 eV off in HSE06 and 0.8 in r²SCAN, and up to 1.1 and 1.7 too low (MgO), and seven faces' affinities 0.3 and 0.4 eV off on average, and up to 0.9 and 1.2; the surface energy is untested."}, "notes": ["The cut leaves half of one plane on each side, and a face that ends in a whole plane can have very different values.", "The cut breaks 9.8 Sr–O (2.39 Å) bonds per nm², besides 19.5 Ba–O (3.49 Å) contacts, for the two new faces together.", "The slab is bare and stoichiometric. A learned potential (PET-OMat) chose its cut and starting positions, from which r²SCAN relaxed it, with its middle held. A reconstruction may have been missed.", "The remaining notes are on the crystal's structure and ground state.", "A real form can lie above another if it is made at high pressure or temperature. DFT can also misrank two forms, as r²SCAN puts rutile above anatase, and hcp Co above bcc.", "In a wide-gap oxide of Ti, V, Nb, Ta, Mo or W, the gap in r²SCAN is typically 0 to 15% below the measured edge of absorption, by our tests."], "caution": "Some of these results are doubtful; see the notes after them.", "structure": {"cell": {"a": 5.958, "c": 7.643}, "sites": [["Ba", "1a", 0, 0, 0], ["Ba", "2d", "1/3", "2/3", 0.2972], ["Sr", "1b", 0, 0, 0.5], ["Nb", "2d", "1/3", "2/3", 0.8322], ["O", "3e", 0.5, 0, 0], ["O", "6i", 0.1771, 0.8229, 0.7023]], "relaxed_in": "r²SCAN", "starting_structure": "a calculated one from the Materials Project", "slab": {"atoms": 90, "thickness_A": 22.9, "surface_cell": {"a": 5.96, "b": 10.32, "gamma": 90.0}}}, "values": {"surface_energy_J_per_m2": 0.95, "ionisation_energy_eV": 2.77, "electron_affinity_eV": -0.69, "ionisation_energy_hse06_eV": 3.42, "electron_affinity_hse06_eV": -1.03, "tensile_surface_stress_averaged_over_directions_N_per_m": 0.2, "outer_atoms_move_out_from_slab_middle_A": {"Sr": -0.15}}, "ground_state": {"method": "r²SCAN", "program": "dft", "energy_above_hull_meV_per_atom": 8, "magnetic_order": "none"}, "notes_on_the_results": {"notes": ["Relaxed in a learned potential, the crystal itself gains a little by distorting, which may have lowered this surface energy by up to 0.06 J/m².", "The slab's lowest empty level lies 1.3 eV below the crystal's conduction band. It isn't counted as a state of the face, since it is bound by under 0.7 eV, if at all, and so probably spreads into the vacuum.", "The surface stress isn't converged with thickness: a thinner slab gives 0.7 N/m.", "The remaining notes are on the crystal's structure and ground state.", "The crystal lies 8 meV per atom above another structure of this formula, a measured one (COD 2020161) in space group P6_3/m."]}, "run_times": {"this_property": ["The learned potential PET-OMat, first guess at the structure, which DFT may not use (15 atoms): 10 s on 4 vCPUs (Intel Xeon).", "The learned potential PET-OMat, screening and relaxations of candidate slabs, 3 runs (at most 128 atoms): from 2.9 min (1 face) to 18 min (12 faces) on 16 vCPUs (AMD EPYC), summing to 28 min.", "r²SCAN relaxation in a fixed cell, 9 runs (cell with vacuum): from 18 s (45 atoms, 9 k-points, 7 steps) to 99 s (150 atoms, 3 k-points, 9 steps) on 16 vCPUs (AMD EPYC), summing to 8.9 min.", "r²SCAN single point, 14 runs (cell with vacuum): from 20 s (45 atoms, 9 k-points) to 2.7 min (150 atoms, 6 k-points) on 16 vCPUs (AMD EPYC), summing to 13 min.", "r²SCAN single point, 5 runs: from 12 s (15 atoms, 64 k-points) to 49 s (30 atoms, 48 k-points) on 4 vCPUs (AMD EPYC), summing to 2.2 min.", "r²SCAN single point with band energies, 4 runs (cell with vacuum): from 84 s (90 atoms, 8 k-points, bands at 18 k-points) to 4.2 min (150 atoms, 8 k-points, bands at 13 k-points) on 16 vCPUs (AMD EPYC), summing to 9.6 min.", "r²SCAN single point with band energies (15 atoms, 36 k-points, bands at 1 k-point): 7 s on 4 vCPUs (AMD EPYC).", "HSE06 single point with band energies (15 atoms, 36 k-points, bands at 1 k-point): 15 s on 16 vCPUs (AMD EPYC).", "HSE06 single point, 3 runs (cell with vacuum): from 97 s (45 atoms, 9 k-points) to 3.3 min (90 atoms, 3 k-points) on 16 vCPUs (AMD EPYC), summing to 7.2 min.", "Together these used 18 vCPU-hours.", "These runs were for 5 cuts of its faces together."]}}